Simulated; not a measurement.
{"formula": "Rb3P6N11", "space_group": "P4_132", "property": "electronic permittivity and Born charges", "method": {"name": "HSE06 perturbation theory, with the ions held, on the structure from r²SCAN", "program": "dft", "known_error": "In our tests of HSE06 on 19 crystals without moments, the electronic permittivity was typically 2% from the measured one, and at worst 35% too low."}, "notes": ["The indices and the reflectance, at normal incidence, hold well below the gap and above the vibrations, and the polarisability is by Clausius and Mossotti's relation.", "Tensors have x along a and y in the plane of a and b, and a Born tensor is that of the atom at its site's listed position, with a row for each direction of the field. An element's sites are numbered in the structure's order.", "The structure's stability wasn't tested in HSE06.", "The remaining notes are on the crystal's structure and ground state.", "The gap in r²SCAN is typically 20 to 30% too narrow, by our tests."], "structure": {"cell": {"a": 10.525}, "sites": [["Rb", "4a", 0.375, 0.375, 0.375], ["Rb", "8c", 0.7619, 0.7619, 0.7619], ["P", "24e", 0.0405, 0.8206, 0.5475], ["N", "8c", 0.1994, 0.1994, 0.1994], ["N", "12d", 0.125, 0.1914, 0.4414], ["N", "24e", 0.0109, 0.3466, 0.2767]], "relaxed_in": "r²SCAN", "starting_structure": "a calculated one from the Materials Project"}, "values": {"electronic_permittivity": 3.24, "refractive_index": 1.8, "principal_refractive_indices": [1.801, 1.801, 1.801], "birefringence": 0.0, "reflectance_below_the_gap": 0.082, "electronic_polarisability_Å3_per_formula_unit": 29.8, "electronic_permittivity_tensor": [[3.24, 0, 0], [0, 3.24, 0], [0, 0, 3.24]], "born_charges_e": [{"site": "Rb1", "mean": 1.31, "tensor": [[1.31, 0.26, 0.26], [0.26, 1.31, 0.26], [0.26, 0.26, 1.31]]}, {"site": "Rb2", "mean": 1.28, "tensor": [[1.28, -0.04, -0.09], [-0.09, 1.28, -0.04], [-0.04, -0.09, 1.28]]}, {"site": "P", "mean": 3.61, "tensor": [[4.47, -0.23, 0.76], [0.03, 3.19, 0.14], [1.04, -0.33, 3.17]]}, {"site": "N1", "mean": -2.5, "tensor": [[-2.5, 0.83, 0.45], [0.45, -2.5, 0.83], [0.83, 0.45, -2.5]]}, {"site": "N2", "mean": -2.15, "tensor": [[-1.62, 0.35, -0.35], [0.24, -2.42, 0.52], [-0.24, 0.52, -2.42]]}, {"site": "N3", "mean": -2.35, "tensor": [[-1.58, 0.63, -0.06], [0.41, -3.56, 0.93], [0.21, 0.87, -1.91]]}]}, "ground_state": {"method": "r²SCAN", "program": "dft", "energy_above_hull_meV_per_atom": 0, "magnetic_order": "none"}, "run_times": {"this_property": ["HSE06 single point (80 atoms, 4 k-points): 36 s on 16 vCPUs (Intel Xeon).", "HSE06 DFPT permittivity and Born charges with their ground state (80 atoms, 4 k-points, further k-points of its own for the field's response): 4.6 min on 32 vCPUs (Intel Xeon).", "Together these used 2.6 vCPU-hours."]}}